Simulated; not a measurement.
{"formula": "C3H6N10O2", "space_group": "Pc", "property": "relaxed structure and formation energy", "method": {"name": "r²SCAN+rVV10", "program": "dft", "known_error": "On molecular and organic crystals with hydrogen in our tests, none with a Hubbard U, it put 14 formation energies 0.1 eV per atom below their measured enthalpies, and made volumes 5% too small, on average. Its competing phases and elements may have used any of our builds. Put on one zero, their energies agreed within 0.13 meV per atom in nine of ten, but about one magnetic run in fifty ended in another state."}, "notes": ["The hull is built from a list of measured and predicted phases of these elements, in the same method. Most of those were relaxed by a learned potential and then loosely by DFT, which in a few left the potential's cell as it was.", "The formation energy leaves out zero-point energy, which matters with so much hydrogen, and in our tests those of compounds rich in N–H bonds lay 0.06 to 0.19 eV per atom below their measured enthalpies.", "The cohesive energy is relative to free atoms, and not to free molecules.", "An organic compound can lie far above the hull and still keep, since its bonds change only over high barriers.", "The groups are judged by their atoms' distances, and leave out bonds to metals.", "A label such as C1 counts that element's sites, in the structure's order.", "The formation energy is relative to graphite, H₂ molecules, O₂ molecules and N₂ molecules.", "Our list of phases has no other structure of this formula, so none was compared.", "In a crystal of molecules, the gap in r²SCAN+rVV10 was typically 35 to 45% narrower than by G₀W₀ in our tests."], "values": {"formation_energy_eV_per_atom": -0.021, "energy_above_hull_meV_per_atom": 379, "cohesive_energy_eV_per_atom": 4.34, "band_gap_eV": 2.53, "gap_is_direct": true, "least_direct_gap_eV": 2.53, "density_g_per_cm3": 1.72, "volume_Å3_per_atom": 9.85, "magnetic_order": "none", "covalent_groups_of_non_metals_per_formula_unit": {"C2N7O2": 1, "CH6N3": 1}, "dimensions_of_bonding": 0, "is_polar": true, "nearest_neighbours_Å": {"H–N": 1.01, "N–N": 1.13, "O–N": 1.24, "C–N": 1.33}, "neighbours": {"C1 and C2": "2 N at 1.33 to 1.39 Å and 1 C at 1.40 Å", "C3": "3 N (2 at 1.33 and 1 at 1.34 Å)", "H1, H2 and H3": "1 N at 1.01 Å, facing 1 O at 2.05 to 2.10 Å (N–H···O 143 to 154°)", "H4, H5 and H6": "1 N at 1.02 Å, facing 1 N at 1.94 to 1.99 Å (N–H···N 164 to 169°)", "O1 and O2": "1 N at 1.24 Å", "N1": "2 O at 1.24 Å (123° apart) and 1 C at 1.39 Å", "N2, N9 and N10": "1 N at 1.24 to 1.36 Å and 1 C at 1.33 to 1.38 Å (N–N–C 107 to 115°)", "N3": "2 N at 1.13 and 1.24 Å (172° apart)", "N4": "1 N at 1.13 Å", "N5, N6 and N7": "2 H at 1.01 to 1.02 Å (118 to 121° apart) and 1 C at 1.33 to 1.34 Å", "N8": "2 N at 1.31 and 1.36 Å (112° apart)"}, "lowest_mixture_of_other_formulas": [{"formula": "NH4CH2O2N", "space_group": "Ibam", "share_of_atoms": 0.524, "formation_energy_eV_per_atom": -0.731, "structure_is_from": "the Materials Project"}, {"formula": "N2", "space_group": "P4_2/mnm", "share_of_atoms": 0.381, "formation_energy_eV_per_atom": -0.047, "structure_is_from": "the Materials Project"}, {"formula": "C", "share_of_atoms": 0.095}], "energy_above_that_mixture_meV_per_atom": 379}, "measured": ["The calculation began from the structure of COD 7236068 (doi:10.1039/C5TA01901J).", "Measured: volume 10.40 Å³/atom (153 K, diffraction)."], "structure": {"cell": {"a": 3.443, "b": 9.457, "c": 12.733, "beta": 93.41}, "sites": [["C", "2a", 0, 0.172, 0], ["C", "2a", 0.0916, 0.2233, 0.9013], ["C", "2a", 0.6077, 0.2968, 0.3323], ["H", "2a", 0.4041, 0.0943, 0.3369], ["H", "2a", 0.4285, 0.2515, 0.4776], ["H", "2a", 0.6185, 0.1417, 0.2225], ["H", "2a", 0.6234, 0.4207, 0.4643], ["H", "2a", 0.8206, 0.365, 0.1973], ["H", "2a", 0.8726, 0.484, 0.3049], ["O", "2a", 0.1747, 0.0562, 0.4838], ["O", "2a", 0.9008, 0.0078, 0.126], ["N", "2a", 0.0257, 0.0347, 0.0392], ["N", "2a", 0.2376, 0.149, 0.8187], ["N", "2a", 0.3218, 0.2223, 0.7425], ["N", "2a", 0.4157, 0.275, 0.6689], ["N", "2a", 0.5097, 0.1708, 0.2913], ["N", "2a", 0.5422, 0.326, 0.4318], ["N", "2a", 0.7593, 0.3939, 0.2715], ["N", "2a", 0.8744, 0.3926, 0.995], ["N", "2a", 0.8664, 0.2816, 0.0558], ["N", "2a", 1.0077, 0.3606, 0.8998]], "relaxed_in": "r²SCAN+rVV10", "before_relaxation": {"source": "a measured one from the Crystallography Open Database", "space_group": "Pc", "cell": {"a": 3.571, "b": 9.496, "c": 12.886, "beta": 90.88}, "sites": [["C", "2a", 0, 0.1697, 0], ["C", "2a", 0.0906, 0.2189, 0.9021], ["C", "2a", 0.6227, 0.2999, 0.3333], ["H", "2a", 0.4306, 0.1122, 0.3319], ["H", "2a", 0.4586, 0.2687, 0.4703], ["H", "2a", 0.6066, 0.1534, 0.2306], ["H", "2a", 0.6196, 0.4067, 0.4576], ["H", "2a", 0.8276, 0.3681, 0.2113], ["H", "2a", 0.8546, 0.4774, 0.2998], ["O", "2a", 0.1992, 0.0559, 0.4877], ["O", "2a", 0.918, 0.0076, 0.1284], ["N", "2a", 0.041, 0.0334, 0.0414], ["N", "2a", 0.2519, 0.1443, 0.8206], ["N", "2a", 0.331, 0.2207, 0.7449], ["N", "2a", 0.419, 0.277, 0.6726], ["N", "2a", 0.5341, 0.175, 0.2935], ["N", "2a", 0.5528, 0.3293, 0.4318], ["N", "2a", 0.7763, 0.3968, 0.2731], ["N", "2a", 0.8513, 0.3872, 0.9933], ["N", "2a", 0.8519, 0.2769, 0.0553], ["N", "2a", 0.9938, 0.3546, 0.8983]]}}, "notes_on_the_results": {"notes": ["DFT reaches this structure both by itself and after a learned potential has taken the relaxation's first steps. No distortion of lower symmetry was looked for, except any that an order of spins or orbitals brings, so the crystal may be unstable against one.", "Its volume ends 5% smaller than in the measured structure from which it began. The calculation leaves out thermal and zero-point expansion.", "The strongest bonds, judged by their lengths, form separate C₂O₂N₇ and CH₆N₃ groups, and the shortest contact between those is H–N at 1.94 Å. Between atoms other than H it is N–N at 2.94 Å.", "The relaxed crystal is itself among the listed phases, and the Materials Project or the COD lists a sample in its space group.", "No moments survive from a start with parallel spins.", "The band gap is direct, at the zone-boundary point k = (0.5, 0.5, 0). Here k is in the reciprocal axes of the conventional cell."]}, "run_times": {"relaxation_and_ground_state": ["The learned potential PET-MAD, first guess at the structure, which DFT may not use (42 atoms): 21 s on 4 vCPUs (Intel Xeon).", "r²SCAN+rVV10 single point, 2 runs (42 atoms, spin-polarised): 15 s (20 k-points) and 15 s (24 k-points) on 16 vCPUs (AMD EPYC).", "r²SCAN+rVV10 relaxation, 5 runs (42 atoms): from 8 s (24 k-points, 2 steps) to 30 s (20 k-points, 14 steps) on 16 vCPUs (AMD EPYC), summing to 86 s.", "r²SCAN+rVV10 single point with band energies, 2 runs (42 atoms, 24 k-points): 14 s (bands at 17 k-points) and 26 s (bands at 82 k-points) on 16 vCPUs (AMD EPYC).", "Together these used 43 vCPU-minutes."]}}